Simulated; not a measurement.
{"formula": "SmTl", "space_group": "Pm-3m", "property": "Raman spectrum", "method": {"name": "harmonic modes at Γ, from force constants by perturbation theory in r²SCAN", "program": "Our DFT code, with our own scripts for the modes and their symmetries", "known_error": "In our tests on 8 metals, half of 23 measured Raman lines were met within 2.1%, but three were 13 to 15% off."}, "notes": ["The k-points can move a metal's low modes far: in our tests a denser mesh raised one by half in one metal, and made a large imaginary one real in another.", "The vibrations are calculated without spin–orbit coupling, which can shift them with such heavy atoms.", "Our tests of these vibrations against measurement had no crystal with a partly filled 4f shell in the core.", "The remaining notes are on the crystal's structure and ground state.", "Sm is calculated as trivalent, with its 4f electrons held in the core, so their moment and levels are left out. Its PAW file is pslibrary's, regenerated with an added f projector that was set by agreement with VASP.", "The ground state's values with spin–orbit coupling are our DFT code's without it, plus the changes that VASP finds in r²SCAN, since our DFT code can't add it with our PAW files that hold 4f electrons in the core."], "structure": {"cell": {"a": 3.835}, "sites": [["Sm", "1a", 0, 0, 0], ["Tl", "1b", 0.5, 0.5, 0.5]], "relaxed_in": "r²SCAN", "starting_structure": "a measured one from the Crystallography Open Database"}, "values": {"lines_allowed_by_symmetry": 0, "strongest_line_cm-1": null, "strongest_line_percent_of_area": null, "strongest_line_efficiency_1e-9_per_cm_per_sr": 0, "total_efficiency_1e-9_per_cm_per_sr": 0, "lines": [], "optical_modes_by_where_symmetry_allows_them": {"infrared": "T1u"}}, "ground_state": {"method": "r²SCAN", "program": "our DFT code", "energy_above_hull_meV_per_atom": 0, "magnetic_order_without_4f_moments": "none"}, "notes_on_the_results": {"notes": ["There is no first-order Raman line. Weaker scattering by pairs of phonons isn't calculated.", "A separate calculation of its harmonic spectrum, by frozen waves, found no imaginary mode at its own wavevectors."]}, "run_times": {"this_property": ["Our DFT code, r²SCAN DFPT Γ-point phonons with their ground state (2 atoms, 3,456 k-points): 81 s on 16 vCPUs (Intel Xeon)."]}}